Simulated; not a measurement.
{"formula": "Hf6RuSb2", "space_group": "P-62m", "property": "Bader charges", "method": {"name": "r²SCAN, with Bader's analysis of the density", "program": "our DFT code", "known_error": "In our tests on over 100 crystals, our DFT code's and VASP's mean charges of an element differed by 0.01 e in the median, and by about 0.3 e at most, in perchlorates, where our DFT code's match a calculation with all the electrons."}, "notes": ["Sites are numbered by element in the order of the structure's list, and are given only where an element's atoms differ by 0.05 e or more.", "A Bader charge is not an oxidation state: in a salt it's usually smaller, and in an alloy it also counts how the atoms share the space.", "Our own script averages the atoms' charges, and gives any maximum of the density on a bond between two like atoms of a non-metal or metalloid to those atoms.", "Electrons between the atoms, as in an electride, count as an atom's unless the density has a maximum there.", "The values leave out spin–orbit coupling."], "structure": {"cell": {"a": 7.797, "c": 3.585}, "sites": [["Hf", "3f", 0.3993, 0, 0], ["Hf", "3g", 0.7515, 0, 0.5], ["Ru", "1a", 0, 0, 0], ["Sb", "2d", "1/3", "2/3", 0.5]], "relaxed_in": "r²SCAN", "starting_structure": "a calculated one, made by putting other elements into a structure from the Materials Project or the Crystallography Open Database and relaxing it with the learned potential PET-OMat"}, "values": {"mean_charges_e": {"Hf": 1.03, "Ru": -2.54, "Sb": -1.83}, "charges_of_unlike_sites_e": {"Hf1": 0.99, "Hf2": 1.08}, "mean_basin_volumes_Å3": {"Hf": 17.4, "Ru": 25.6, "Sb": 29.4}}, "ground_state": {"method": "r²SCAN", "program": "our DFT code", "energy_above_hull_meV_per_atom": 15, "magnetic_order": "none"}, "run_times": {"this_property": ["Our DFT code, r²SCAN single point with Bader charges (9 atoms, 686 k-points): 42 s on 4 vCPUs (AMD EPYC)."]}}